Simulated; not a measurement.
{"material": "P6₃/mmc Hf₃Al₃C₅(0001) on P2₁3 CoSi(100)", "family": "joints between two conductors", "design": {"substrate": "CoSi", "film": "Hf3Al3C5", "fit": 1}, "method": "One abrupt interface between two stoichiometric slabs in vacuum, at 0 K, with the film strained to the substrate. Indices are on the axes of each space group's standard setting. Each crystal was relaxed beforehand in r²SCAN+rVV10 in VASP. The learned potential PET-MAD ranked its faces and endings, and with D3 chose the arrangement, and but for magnetic metals and some other magnets set the film's thinning and inner displacements and each slab's far face, which DFT holds as they are. r²SCAN+rVV10 in our DFT code (PAW, 480 eV, dipole correction) relaxed up to 6 Å on each side of the interface, and the same atoms of each slab alone, for up to three pairs of endings. The values are those of the pair with the highest work of separation less the cost of its two cuts, which is the potential's less what the bare slabs gain in DFT.", "check_against_measurements": {"summary": "The works were compared with published values for 30 pairs. The 6 pairs of solid elements, whose values rest on estimated surface energies, were 0.27 J/m² off (root mean square), but the 24 of a metal on a carbide, nitride or boride, mostly measured as liquid drops and then raised by 28% (the median by which the solid metals' calculated surface energies exceed their liquids' measured surface tensions), were 1.3 J/m² too high on average, and their differences hardly beat predicting none (1.15 against 1.26 J/m²). The work functions of 41 faces, nearly all of elements, were 0.31 eV off, and 0.11 eV too low on average. Works between other compounds, and the distance, are unchecked. About a fifth of the library was added after this comparison: most of its magnets, ordered alloys and semimetals, every crystal of over 24 atoms, and those with Pr, Nd or a noble gas.", "properties": {"work of separation": {"bar": "missed, with an error in a change of 1.18 J/m², against a bar of 0.45 and 1.44 for predicting no change", "least_change_taken_as_resolved": "1.45 J/m²"}, "contact potential": {"bar": "missed, with an error in a change of 0.41 eV, against a bar of 0.30 and 0.82 for predicting no change", "least_change_taken_as_resolved": "0.45 eV"}}}, "warnings": ["Nothing tests how far the two crystals would react in time, or whether this interface could be grown. Other faces, endings or oxygen contents can give very different values."], "caution": "Some of these results are doubtful; see the notes after them.", "substrate": {"formula": "CoSi", "space_group": "P2_13", "lattice_lengths_A": [4.376, 4.376, 4.376], "face": "(100)", "cells_in_the_ending": 1, "outer_planes_before_relaxing": "CoSi, CoSi at 0.9 Å, CoSi at 2.2 Å", "on_the_relaxed_bare_face": "each element's outermost atom lies at a depth of 0.0 Å for Si and 0.0 Å for Co", "bare_work_function_eV": 4.61}, "film": {"formula": "Hf3Al3C5", "space_group": "P6_3/mmc", "lattice_lengths_A": [3.312, 3.312, 27.327], "face": "(0001)", "cells_in_the_ending": 1, "outer_planes_before_relaxing": "Al, C at 0.7 Å, Hf at 2.2 Å", "on_the_relaxed_bare_face": "each element's outermost atom lies at a depth of 0.0 Å for Al, 0.6 Å for C and 2.2 Å for Hf", "note": "The lattice lengths are the unstrained crystal's, and the bare levels the strained film's.", "bare_work_function_eV": 3.05}, "fit": "12 cells of Hf₃Al₃C₅(0001) on 6 of CoSi(100), with [11-20] along [012], in 114.9 Å² and 276 atoms; the film is strained by +3.9% and −3.0% in the plane and −0.1% along its normal", "values": {"work_of_separation_J_per_m2": 2.97, "shortest_distance_across_A": 2.28, "contact_potential_eV": -1.56}, "standard_errors": {}, "definitions": {"work_of_separation_J_per_m2": "The energy to part the interface into two relaxed slabs, with the film still strained.", "shortest_distance_across_A": "The shortest distance between an atom of the substrate and one of the film.", "contact_potential_eV": "The film's work function less the substrate's, on the bare faces that join."}, "search": ["the learned potential PET-MAD, with D3's dispersion, relaxed 32 placings of 2 pairs of endings, and has a work of separation of 3.12 J/m² for this one", "CoSi ends, before relaxing and in one cell of its face, in CoSi, CoSi at 0.9 Å, CoSi at 2.2 Å", "Hf₃Al₃C₅ ends, before relaxing and in one cell of its face, in Al, C at 0.7 Å, Hf at 2.2 Å"], "other_endings": ["in the same DFT with Hf₃Al₃C₅ ending in AlC, Al at 2.0 Å, C at 2.7 Å, which ranks 1.28 J/m² behind: contact potential −0.32 eV and work of separation 1.70 J/m², with a bare work function of 4.29 eV for Hf₃Al₃C₅ and C–Si nearest across (its joined cell's furthest atom, of Co, moved 1.08 Å)"], "bonding": "shortest distance across 2.28 Å (Al–Co, the film's atom first); contacts within 1.17 times their covalent radii and 0.7 Å of both atoms' shortest: Al–Co 10.4 per nm² at 2.28–2.87 Å, Al–Si 4.4 per nm² at 2.39–2.67 Å", "structure": {"cell_A": [[4.376, 8.752, 0.0], [-8.752, 8.752, 0.0], [0.0, 0.0, 40.32]], "symbols": "Co Si Si Co Co Si Si Co Co Si Si Co Co Si Si Co Co Si Si Co Co Si Si Co Co Si Si Co Co Si Si Co Co Si Si Co Co Si Si Co Co Si Si Co Co Si Si Co Co Si Si Co Co Si Si Co Co Si Si Co Co Si Si Co Co Si Si Co Co Si Si Co Co Si Si Co Co Si Si Co Co Si Si Co Co Si Si Co Co Si Si Co Co Si Si Co Co Si Si Co Co Si Si Co Co Si Si Co Co Si Si Co Co Si Si Co Co Si Si Co Co Si Si Co Co Si Si Co Co Si Si Co Co Si Si Co Co Si Si Co Co Si Si Co Al C Al C Hf C Hf C Hf C Al Al C Al C Hf C Hf C Hf C Al Al C Al C Hf C Hf C Hf C Al Al C Al C Hf C Hf C Hf C Al Al C Al C Hf C Hf C Hf C Al Al C Al C Hf C Hf C Hf C Al Al C Al C Hf C Hf C Hf C Al Al C Al C Hf C Hf C Hf C Al Al C Al C Hf C Hf C Hf C Al Al C Al C Hf C Hf C Hf C Al Al C Al C Hf C Hf C Hf C Al Al C Al C Hf C Hf C Hf C Al", "substrate_atoms": 144, "positions_from_the_learned_potential_A": [[-3.9, 6.13, 7.37], [-1.71, 6.94, 7.3], [-3.96, 8.32, 7.94], [-1.73, 4.79, 8.18], [-2.64, 7.03, 9.46], [-0.41, 6.15, 9.44], [-2.61, 4.78, 10.26], [-0.46, 8.28, 10.34], [-3.92, 6.1, 11.59], [-1.78, 6.97, 11.63], [-3.97, 8.34, 12.44], [-1.73, 4.83, 12.49], [-2.64, 7.02, 13.77], [-0.41, 6.15, 13.81], [-2.6, 4.79, 14.62], [-0.46, 8.29, 14.68], [-3.91, 6.11, 15.94], [-1.76, 6.99, 16.01], [-3.95, 8.32, 16.82], [-1.72, 4.85, 16.77], [-2.58, 7.01, 18.17], [-0.4, 6.12, 18.34], [-2.63, 4.81, 18.82], [-0.4, 8.33, 19.23], [-3.9, 10.51, 7.37], [-1.71, 11.31, 7.3], [-3.96, 12.69, 7.94], [-1.73, 9.17, 8.18], [-2.64, 11.4, 9.46], [-0.41, 10.52, 9.44], [-2.61, 9.16, 10.26], [-0.46, 12.65, 10.34], [-3.92, 10.47, 11.59], [-1.78, 11.34, 11.63], [-3.97, 12.72, 12.44], [-1.73, 9.21, 12.49], [-2.64, 11.4, 13.77], [-0.41, 10.53, 13.81], [-2.59, 9.15, 14.63], [-0.46, 12.67, 14.67], [-3.91, 10.45, 15.91], [-1.76, 11.34, 15.99], [-3.95, 12.7, 16.72], [-1.68, 9.2, 16.87], [-2.66, 11.37, 18.05], [-0.43, 10.55, 18.33], [-2.64, 9.15, 18.94], [-0.46, 12.72, 18.98], [-3.9, 14.88, 7.37], [-6.08, 6.94, 7.3], [-3.96, 17.07, 7.94], [-1.73, 13.55, 8.18], [-7.01, 7.03, 9.46], [-4.78, 6.15, 9.44], [-2.61, 13.53, 10.26], [-4.84, 8.28, 10.34], [-3.92, 14.85, 11.59], [-6.16, 6.97, 11.63], [-3.97, 17.09, 12.44], [-1.73, 13.58, 12.49], [-2.64, 15.77, 13.77], [-4.79, 6.15, 13.81], [-2.59, 13.54, 14.62], [-4.83, 8.28, 14.68], [-3.91, 14.86, 15.93], [-6.15, 6.98, 16.02], [-3.99, 17.07, 16.83], [-1.72, 13.62, 16.83], [-2.74, 15.76, 18.18], [-4.81, 6.16, 18.35], [-2.77, 13.52, 18.88], [-4.85, 8.32, 18.92], [0.47, 1.76, 7.37], [-6.08, 11.31, 7.3], [0.42, 3.94, 7.94], [-6.11, 9.17, 8.18], [-7.01, 11.4, 9.46], [-4.78, 10.52, 9.44], [-6.98, 9.16, 10.26], [-4.84, 12.65, 10.34], [0.46, 1.72, 11.59], [-6.16, 11.34, 11.63], [0.41, 3.97, 12.44], [-6.11, 9.21, 12.49], [-7.02, 11.4, 13.77], [-4.79, 10.53, 13.81], [-6.97, 9.15, 14.62], [-4.83, 12.66, 14.65], [0.45, 1.69, 15.92], [-6.15, 11.34, 15.98], [0.43, 3.96, 16.75], [-6.13, 9.19, 16.81], [-7.04, 11.34, 18.04], [-4.82, 10.51, 18.25], [-7.07, 9.16, 18.92], [-4.91, 12.68, 18.75], [0.47, 6.13, 7.37], [2.67, 6.94, 7.3], [0.42, 8.32, 7.94], [-6.11, 13.55, 8.18], [1.74, 7.03, 9.46], [-4.78, 14.9, 9.44], [1.77, 4.78, 10.26], [3.92, 8.28, 10.34], [0.46, 6.1, 11.59], [2.6, 6.97, 11.63], [0.41, 8.34, 12.44], [-6.11, 13.58, 12.49], [1.73, 7.02, 13.77], [-4.79, 14.91, 13.81], [1.77, 4.79, 14.61], [3.91, 8.28, 14.67], [0.47, 6.12, 15.93], [2.6, 6.98, 16.02], [0.42, 8.31, 16.84], [-6.14, 13.61, 16.77], [1.7, 6.99, 18.21], [-4.87, 14.88, 18.33], [1.73, 4.73, 18.96], [3.77, 8.31, 19.22], [0.47, 10.51, 7.37], [-1.71, 2.56, 7.3], [0.42, 12.69, 7.94], [2.64, 9.17, 8.18], [-2.64, 2.65, 9.46], [-0.41, 1.77, 9.44], [1.77, 9.16, 10.26], [-0.46, 3.9, 10.34], [0.46, 10.47, 11.59], [-1.78, 2.59, 11.63], [0.41, 12.72, 12.44], [2.64, 9.21, 12.49], [1.73, 11.4, 13.77], [-0.41, 1.78, 13.81], [1.78, 9.15, 14.63], [-0.45, 3.91, 14.65], [0.46, 10.45, 15.93], [-1.76, 2.58, 15.98], [0.4, 12.72, 16.79], [2.67, 9.19, 16.85], [1.73, 11.39, 18.03], [-0.43, 1.74, 18.32], [1.69, 9.23, 18.89], [-0.46, 3.93, 18.82], [-4.74, 5.15, 33.02], [-3.11, 6.14, 32.81], [-3.14, 6.14, 30.84], [-4.72, 5.16, 29.94], [-3.0, 4.2, 28.55], [-3.14, 6.13, 27.26], [-4.72, 5.16, 25.94], [-3.02, 4.17, 24.6], [-3.16, 6.13, 23.32], [-4.72, 5.18, 21.96], [-3.11, 4.12, 21.12], [1.45, 10.98, 33.02], [-1.29, 3.23, 32.81], [-1.31, 3.22, 30.84], [1.48, 10.99, 29.94], [-1.18, 1.28, 28.55], [-1.32, 3.22, 27.26], [1.48, 10.98, 25.93], [-1.22, 1.25, 24.54], [-1.35, 3.2, 23.33], [1.48, 10.97, 21.85], [-1.14, 1.33, 20.98], [3.28, 8.06, 33.02], [-8.22, 9.06, 32.81], [-8.24, 9.05, 30.84], [3.3, 8.08, 29.94], [-3.73, 15.87, 28.55], [-8.24, 9.05, 27.26], [3.3, 8.07, 25.89], [-3.78, 15.85, 24.57], [-8.25, 9.02, 23.28], [3.37, 8.06, 21.65], [-3.6, 15.83, 20.94], [-3.65, 13.9, 33.02], [-2.02, 14.9, 32.81], [-2.04, 14.89, 30.84], [-3.63, 13.91, 29.94], [-1.9, 12.95, 28.55], [-2.05, 14.89, 27.26], [-3.64, 13.92, 25.92], [-1.93, 12.93, 24.6], [-2.06, 14.88, 23.32], [-3.58, 13.92, 21.88], [-1.84, 12.88, 21.12], [-3.29, 8.06, 33.02], [-1.66, 9.06, 32.81], [-1.68, 9.05, 30.84], [-3.26, 8.08, 29.94], [-1.54, 7.11, 28.55], [-1.68, 9.05, 27.26], [-3.26, 8.07, 25.94], [-1.55, 7.1, 24.57], [-1.74, 9.05, 23.3], [-3.27, 8.06, 21.98], [-1.7, 7.08, 20.97], [-1.46, 5.15, 33.02], [0.17, 6.14, 32.81], [0.15, 6.14, 30.84], [-1.44, 5.16, 29.94], [0.28, 4.2, 28.55], [0.14, 6.13, 27.26], [-1.43, 5.16, 25.92], [0.26, 4.2, 24.55], [0.11, 6.12, 23.23], [-1.5, 5.17, 21.9], [0.17, 4.14, 21.05], [0.36, 2.23, 33.02], [-6.76, 11.98, 32.81], [-6.78, 11.97, 30.84], [0.38, 2.24, 29.94], [-6.65, 10.03, 28.55], [-6.79, 11.97, 27.26], [0.38, 2.23, 25.92], [-6.69, 10.02, 24.58], [-6.82, 11.96, 23.3], [0.41, 2.23, 21.91], [-6.61, 10.03, 21.12], [-6.57, 8.06, 33.02], [-4.94, 9.06, 32.81], [-4.96, 9.05, 30.84], [-6.54, 8.08, 29.94], [-4.82, 7.11, 28.55], [-4.96, 9.05, 27.26], [-6.56, 8.08, 25.94], [-4.85, 7.1, 24.62], [-4.99, 9.01, 23.37], [-6.53, 8.07, 21.98], [-4.85, 7.15, 21.06], [-1.83, 10.98, 33.02], [-0.2, 11.98, 32.81], [-0.22, 11.97, 30.84], [-1.8, 10.99, 29.94], [-0.08, 10.03, 28.55], [-0.22, 11.97, 27.26], [-1.81, 10.99, 25.95], [-0.09, 10.0, 24.56], [-0.26, 11.95, 23.38], [-1.84, 10.97, 21.92], [-0.17, 10.11, 20.99], [-0.0, 8.06, 33.02], [1.63, 9.06, 32.81], [1.6, 9.05, 30.84], [0.02, 8.08, 29.94], [1.74, 7.11, 28.55], [1.6, 9.05, 27.26], [0.03, 8.07, 25.9], [1.72, 7.11, 24.5], [1.56, 9.06, 23.22], [-0.0, 8.07, 21.64], [1.74, 7.09, 20.83], [1.82, 5.15, 33.02], [-5.3, 14.9, 32.81], [-5.32, 14.89, 30.84], [1.84, 5.16, 29.94], [-5.19, 12.95, 28.55], [-5.33, 14.89, 27.26], [1.84, 5.17, 25.9], [-5.22, 12.96, 24.56], [-5.34, 14.87, 23.22], [1.83, 5.17, 21.78], [-5.14, 12.9, 21.02], [-5.11, 10.98, 33.02], [-3.48, 11.98, 32.81], [-3.5, 11.97, 30.84], [-5.09, 10.99, 29.94], [-3.36, 10.03, 28.55], [-3.5, 11.97, 27.26], [-5.09, 11.0, 25.93], [-3.38, 10.02, 24.6], [-3.53, 11.96, 23.33], [-5.07, 10.99, 21.92], [-3.47, 10.01, 21.1]], "relaxed_positions_A": [[-3.9, 6.13, 7.37], [-1.71, 6.94, 7.3], [-3.96, 8.32, 7.94], [-1.73, 4.79, 8.18], [-2.64, 7.03, 9.46], [-0.41, 6.15, 9.44], [-2.61, 4.78, 10.26], [-0.46, 8.28, 10.34], [-3.92, 6.1, 11.59], [-1.78, 6.97, 11.63], [-3.97, 8.34, 12.44], [-1.73, 4.83, 12.49], [-2.64, 7.02, 13.77], [-0.41, 6.15, 13.81], [-2.61, 4.79, 14.62], [-0.45, 8.29, 14.69], [-3.91, 6.13, 15.96], [-1.77, 6.99, 16.03], [-3.95, 8.33, 16.84], [-1.73, 4.85, 16.79], [-2.59, 7.02, 18.21], [-0.41, 6.14, 18.33], [-2.64, 4.83, 18.84], [-0.39, 8.35, 19.26], [-3.9, 10.51, 7.37], [-1.71, 11.31, 7.3], [-3.96, 12.69, 7.94], [-1.73, 9.17, 8.18], [-2.64, 11.4, 9.46], [-0.41, 10.52, 9.44], [-2.61, 9.16, 10.26], [-0.46, 12.65, 10.34], [-3.92, 10.47, 11.59], [-1.78, 11.34, 11.63], [-3.97, 12.72, 12.44], [-1.73, 9.21, 12.49], [-2.64, 11.4, 13.77], [-0.41, 10.53, 13.81], [-2.59, 9.15, 14.63], [-0.46, 12.67, 14.67], [-3.91, 10.45, 15.93], [-1.76, 11.34, 16.0], [-3.96, 12.72, 16.74], [-1.68, 9.21, 16.9], [-2.66, 11.39, 18.07], [-0.44, 10.56, 18.35], [-2.65, 9.18, 18.94], [-0.46, 12.74, 19.02], [-3.9, 14.88, 7.37], [-6.08, 6.94, 7.3], [-3.96, 17.07, 7.94], [-1.73, 13.55, 8.18], [-7.01, 7.03, 9.46], [-4.78, 6.15, 9.44], [-2.61, 13.53, 10.26], [-4.84, 8.28, 10.34], [-3.92, 14.85, 11.59], [-6.16, 6.97, 11.63], [-3.97, 17.09, 12.44], [-1.73, 13.58, 12.49], [-2.64, 15.77, 13.77], [-4.79, 6.15, 13.81], [-2.59, 13.55, 14.63], [-4.83, 8.28, 14.69], [-3.92, 14.87, 15.96], [-6.15, 6.98, 16.04], [-3.99, 17.06, 16.86], [-1.72, 13.62, 16.86], [-2.73, 15.77, 18.24], [-4.8, 6.18, 18.36], [-2.76, 13.53, 18.9], [-4.86, 8.34, 18.95], [0.47, 1.76, 7.37], [-6.08, 11.31, 7.3], [0.42, 3.94, 7.94], [-6.11, 9.17, 8.18], [-7.01, 11.4, 9.46], [-4.78, 10.52, 9.44], [-6.98, 9.16, 10.26], [-4.84, 12.65, 10.34], [0.46, 1.72, 11.59], [-6.16, 11.34, 11.63], [0.41, 3.97, 12.44], [-6.11, 9.21, 12.49], [-7.02, 11.4, 13.77], [-4.79, 10.53, 13.81], [-6.98, 9.15, 14.62], [-4.83, 12.67, 14.65], [0.46, 1.69, 15.95], [-6.14, 11.34, 15.98], [0.42, 3.98, 16.76], [-6.13, 9.19, 16.86], [-7.05, 11.37, 18.04], [-4.8, 10.53, 18.23], [-7.07, 9.19, 18.96], [-4.93, 12.68, 18.79], [0.47, 6.13, 7.37], [2.67, 6.94, 7.3], [0.42, 8.32, 7.94], [-6.11, 13.55, 8.18], [1.74, 7.03, 9.46], [-4.78, 14.9, 9.44], [1.77, 4.78, 10.26], [3.92, 8.28, 10.34], [0.46, 6.1, 11.59], [2.6, 6.97, 11.63], [0.41, 8.34, 12.44], [-6.11, 13.58, 12.49], [1.73, 7.02, 13.77], [-4.79, 14.91, 13.81], [1.77, 4.79, 14.61], [3.91, 8.29, 14.68], [0.46, 6.13, 15.96], [2.59, 6.98, 16.03], [0.42, 8.32, 16.86], [-6.15, 13.61, 16.8], [1.7, 6.99, 18.27], [-4.86, 14.89, 18.33], [1.71, 4.73, 18.98], [3.76, 8.32, 19.27], [0.47, 10.51, 7.37], [-1.71, 2.56, 7.3], [0.42, 12.69, 7.94], [2.64, 9.17, 8.18], [-2.64, 2.65, 9.46], [-0.41, 1.77, 9.44], [1.77, 9.16, 10.26], [-0.46, 3.9, 10.34], [0.46, 10.47, 11.59], [-1.78, 2.59, 11.63], [0.41, 12.72, 12.44], [2.64, 9.21, 12.49], [1.73, 11.4, 13.77], [-0.41, 1.78, 13.81], [1.78, 9.16, 14.63], [-0.45, 3.92, 14.66], [0.46, 10.46, 15.96], [-1.76, 2.58, 15.99], [0.4, 12.72, 16.8], [2.67, 9.18, 16.89], [1.73, 11.41, 18.07], [-0.42, 1.75, 18.34], [1.69, 9.25, 18.9], [-0.49, 3.94, 18.85], [-4.78, 5.12, 33.06], [-3.15, 6.12, 32.85], [-3.17, 6.11, 30.89], [-4.75, 5.14, 29.99], [-3.03, 4.17, 28.6], [-3.17, 6.11, 27.31], [-4.75, 5.14, 25.98], [-3.04, 4.15, 24.63], [-3.18, 6.1, 23.34], [-4.75, 5.16, 21.99], [-3.14, 4.09, 21.13], [1.42, 10.96, 33.06], [-1.32, 3.21, 32.85], [-1.34, 3.2, 30.89], [1.45, 10.97, 29.99], [-1.21, 1.26, 28.6], [-1.35, 3.19, 27.31], [1.46, 10.96, 25.98], [-1.23, 1.23, 24.59], [-1.37, 3.18, 23.36], [1.47, 10.93, 21.87], [-1.15, 1.31, 21.02], [3.25, 8.04, 33.06], [-8.25, 9.04, 32.85], [-8.27, 9.03, 30.89], [3.27, 8.06, 29.99], [-3.76, 15.84, 28.6], [-8.28, 9.03, 27.31], [3.27, 8.05, 25.94], [-3.79, 15.84, 24.62], [-8.27, 9.0, 23.33], [3.36, 8.05, 21.7], [-3.62, 15.84, 20.97], [-3.68, 13.88, 33.06], [-2.05, 14.87, 32.85], [-2.07, 14.87, 30.89], [-3.66, 13.89, 29.99], [-1.94, 12.93, 28.6], [-2.08, 14.86, 27.31], [-3.66, 13.9, 25.97], [-1.95, 12.91, 24.64], [-2.08, 14.85, 23.34], [-3.6, 13.91, 21.91], [-1.85, 12.85, 21.13], [-3.32, 8.04, 33.06], [-1.69, 9.04, 32.85], [-1.71, 9.03, 30.89], [-3.3, 8.06, 29.99], [-1.57, 7.09, 28.6], [-1.71, 9.03, 27.31], [-3.28, 8.05, 25.98], [-1.57, 7.08, 24.61], [-1.75, 9.02, 23.35], [-3.28, 8.04, 22.0], [-1.7, 7.09, 20.97], [-1.5, 5.12, 33.06], [0.14, 6.12, 32.85], [0.11, 6.11, 30.89], [-1.47, 5.14, 29.99], [0.25, 4.17, 28.6], [0.11, 6.11, 27.31], [-1.46, 5.14, 25.96], [0.23, 4.18, 24.59], [0.09, 6.1, 23.27], [-1.51, 5.14, 21.9], [0.19, 4.12, 21.08], [0.33, 2.21, 33.06], [-6.79, 11.96, 32.85], [-6.81, 11.95, 30.89], [0.35, 2.22, 29.99], [-6.68, 10.01, 28.6], [-6.82, 11.95, 27.31], [0.36, 2.22, 25.97], [-6.7, 10.0, 24.63], [-6.83, 11.94, 23.34], [0.39, 2.22, 21.94], [-6.63, 10.0, 21.16], [-6.6, 8.04, 33.06], [-4.97, 9.04, 32.85], [-4.99, 9.03, 30.89], [-6.58, 8.06, 29.99], [-4.85, 7.09, 28.6], [-4.99, 9.03, 27.31], [-6.58, 8.05, 25.98], [-4.87, 7.08, 24.66], [-5.01, 9.0, 23.4], [-6.54, 8.05, 22.0], [-4.86, 7.14, 21.07], [-1.86, 10.96, 33.06], [-0.23, 11.96, 32.85], [-0.25, 11.95, 30.89], [-1.84, 10.97, 29.99], [-0.11, 10.01, 28.6], [-0.25, 11.95, 27.31], [-1.84, 10.97, 25.99], [-0.11, 9.98, 24.6], [-0.29, 11.93, 23.42], [-1.84, 10.96, 21.95], [-0.19, 10.07, 21.03], [-0.04, 8.04, 33.06], [1.59, 9.04, 32.85], [1.57, 9.03, 30.89], [-0.01, 8.06, 29.99], [1.71, 7.09, 28.6], [1.57, 9.03, 27.31], [0.0, 8.05, 25.94], [1.7, 7.09, 24.55], [1.54, 9.03, 23.28], [-0.02, 8.06, 21.71], [1.73, 7.09, 20.86], [1.79, 5.12, 33.06], [-5.33, 14.87, 32.85], [-5.36, 14.87, 30.89], [1.81, 5.14, 29.99], [-5.22, 12.93, 28.6], [-5.36, 14.86, 27.31], [1.82, 5.14, 25.95], [-5.23, 12.94, 24.6], [-5.36, 14.84, 23.27], [1.82, 5.16, 21.83], [-5.16, 12.89, 21.04], [-5.14, 10.96, 33.06], [-3.51, 11.96, 32.85], [-3.53, 11.95, 30.89], [-5.12, 10.97, 29.99], [-3.4, 10.01, 28.6], [-3.54, 11.95, 27.31], [-5.12, 10.97, 25.97], [-3.4, 10.0, 24.64], [-3.55, 11.94, 23.36], [-5.08, 10.97, 21.94], [-3.46, 9.98, 21.14]], "largest_force_eV_per_A": 0.024}, "notes_on_the_results": {"warnings": ["Hf₃Al₃C₅ has few states at its Fermi level, which its faces, strain or doping can therefore move, and it's calculated without spin–orbit coupling."]}, "run_times": ["structure search with the learned potential PET-MAD and D3 (276 atoms): 416 s on 16 vCPUs (Intel Xeon).", "r²SCAN+rVV10 relaxation of a slab in our DFT code, 5 runs (132 to 276 atoms): 92 to 1,774 s each on 16 vCPUs (Intel Xeon).", "r²SCAN+rVV10 single point of a slab in our DFT code, 2 runs (276 atoms): 877 to 1,481 s each on 60 vCPUs (AMD EPYC, Intel Xeon).", "r²SCAN+rVV10 single point of a slab in our DFT code, 3 runs (132 to 144 atoms): 132 to 560 s each on 16 vCPUs (Intel Xeon)."]}